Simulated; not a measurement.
{"formula": "AgPdInF6", "space_group": "P4_2nm", "property": "electric field gradients and quadrupole couplings", "method": {"name": "r²SCAN", "program": "dft", "known_error": "In our tests on 74 crystals, none a known magnet or with a U, 83 quadrupole couplings lay typically 10% from the measured ones, but small ones can be far off, and in four salts with nearly degenerate d orbitals Fe's Mössbauer splittings were mostly 1.6 to 3 times too large."}, "notes": ["The gradients are for atoms at rest. Vzz is the tensor's principal value of largest size. A coupling is the size of eQVzz/h, for the isotope's tabulated quadrupole moment Q (Stone, IAEA, INDC(NDS)-0833, 2021). A site's number counts its element's sites in the structure's order.", "Spin–orbit coupling is left out, which can move the gradients at and beside In. In our tests it moved some heavy elements' by next to nothing, and Bi's in Bi₂Se₃ by over half.", "The gradients are those of the magnetic state, whose order, uneven filling of the orbitals or slight distortion can give a site a gradient or an asymmetry that the structure's symmetry forbids. Where it makes a site's atoms differ, the largest is given. An NQR line leaves out the hyperfine field of that order, which would split it.", "The remaining notes are on the crystal's structure and ground state.", "r²SCAN can choose the wrong magnetic order, or give one to a crystal that really has none."], "caution": "The crystal's structure or ground state is in some doubt; see the notes after the results.", "values": {"sites": {"Ag": {"Vzz_1e21_V_per_m2": 2.55, "asymmetry": 0.71}, "Pd": {"Vzz_1e21_V_per_m2": null}, "In": {"Vzz_1e21_V_per_m2": 3.5, "asymmetry": 0.49, "Vzz_axis": "at right angles to c", "isotope": "115In", "quadrupole_coupling_size_MHz": 65.3, "highest_NQR_line_MHz": 10.7}, "F1": {"Vzz_1e21_V_per_m2": -8.73, "asymmetry": 0.58}, "F2": {"Vzz_1e21_V_per_m2": 10.9, "asymmetry": 0.67}, "F3": {"Vzz_1e21_V_per_m2": 10.9, "asymmetry": 0.6}}}, "structure": {"cell": {"a": 5.144, "c": 10.277}, "sites": [["Ag", "2a", 0, 0, 0], ["Pd", "2a", 0, 0, 0.331], ["In", "2a", 0, 0, 0.6668], ["F", "4c", 0.1777, 0.1777, 0.5052], ["F", "4c", 0.2021, 0.2021, 0.8112], ["F", "4c", 0.2142, 0.2142, 0.1801]], "relaxed_in": "r²SCAN", "starting_structure": "a calculated one from the Alexandria database"}, "ground_state": {"method": "r²SCAN", "program": "dft", "energy_above_hull_meV_per_atom": 41, "magnetic_order": "antiferromagnetic"}, "notes_on_the_results": {"notes": ["In 10²¹ V/m², Vzz comes out as −1.74 (asymmetry 0.02) at Pd. That isn't given as a value, since it's what is left of large parts that cancel, on which our codes have disagreed.", "By Löwdin's projections, In's p orbital along the axis of Vzz holds 0.31 electrons, and the two across it 0.33 each on average. These counts move charge from anions to cations, so they compare only between sites with like neighbours, and to about 0.03 electron. In our tests an imbalance of under 0.2 electron followed the gradient poorly.", "The remaining notes are on the crystal's structure and ground state.", "Without a U, the gap in r²SCAN of a compound with moments on an open d shell can be several times too narrow."]}, "run_times": {"this_property": ["r²SCAN single point with electric field gradients (36 atoms, 72 k-points, spin-polarised): 54 s on 16 vCPUs (AMD EPYC).", "r²SCAN single point (36 atoms, 72 k-points, spin-polarised): 80 s on 16 vCPUs (AMD EPYC).", "Together these used 36 vCPU-minutes."]}}